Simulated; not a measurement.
{"formula": "NiGeAs4", "space_group": "P2_1/c", "property": "band gap", "method": {"name": "HSE06, without phonons or spin–orbit coupling", "program": "dft", "known_error": "In our tests HSE06 closed several narrow gaps, of up to 0.3 eV, and an optical one of 0.75 eV. A zero can also be false where the real crystal has a lower symmetry."}, "structure": {"cell": {"a": 6.013, "b": 5.994, "c": 5.993, "beta": 90.19}, "sites": [["Ni", "2a", 0, 0, 0], ["Ge", "2d", 0.5, 0, 0.5], ["As", "4e", 0.0981, 0.1286, 0.3738], ["As", "4e", 0.3644, 0.6044, 0.3955]], "relaxed_in": "r²SCAN", "starting_structure": "a calculated one from the Alexandria database"}, "values": {"band_gap_eV": 0.0}, "ground_state": {"method": "r²SCAN", "program": "dft", "energy_above_hull_meV_per_atom": 97, "band_gap_eV": 0.0, "magnetic_order": "none"}, "run_times": {"this_property": ["HSE06 single point with band energies (12 atoms, 90 k-points, bands at 9 k-points): 30 s on 16 vCPUs (AMD EPYC)."]}}